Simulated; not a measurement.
{"formula": "Sr2MgHfS5", "space_group": "Cmc2_1", "property": "infrared spectrum", "method": {"name": "r²SCAN, from the harmonic vibrations at Γ and the Born charges", "program": "dft", "known_error": "In our tests of r²SCAN on 200 measured infrared and Raman lines of 41 crystals, half of the frequencies were within 1.6% and nine in ten within 7%, soft ones worst, but no intensity was compared with a measurement."}, "notes": ["By symmetry, the optical modes are 9A2, seen in Raman spectra alone; and 17A1 + 8B1 + 17B2, seen in both Raman and infrared spectra.", "Only a few kinds of bond are examined in naming a mode's motion, so it may also stretch others.", "The lines are at their harmonic, transverse frequencies. Stability away from Γ wasn't calculated. Intensities are areas, averaged over directions and for a mole of the formula as it's written. A relative one has the largest as 100, and is null where symmetry forbids the line. Brackets give the direction of the field that is absorbed. Only the main shares of the kinetic energy are given.", "The values leave out spin–orbit coupling.", "The remaining notes are on the crystal's structure and ground state.", "The gap in r²SCAN is typically 20 to 30% too narrow, by our tests."], "values": {"infrared_active_lines": 42, "strongest_line_cm-1": 212, "its_intensity_km_per_mol": 1260, "total_intensity_km_per_mol": 4281, "highest_polar_longitudinal_frequency_cm-1": 436, "lines": [{"frequency_cm-1": 35, "symmetry": "A2", "relative_intensity": null, "raman_active": true, "kinetic_energy": "Hf 81%"}, {"frequency_cm-1": 44, "symmetry": "A1 (∥ c)", "relative_intensity": 2, "raman_active": true, "kinetic_energy": "Hf 46%, Sr 25%, S 24%"}, {"frequency_cm-1": 51, "symmetry": "B1 (∥ a)", "relative_intensity": 12, "raman_active": true, "kinetic_energy": "Hf 61%, Sr 29%"}, {"frequency_cm-1": 62, "symmetry": "A2", "relative_intensity": null, "raman_active": true, "kinetic_energy": "Sr 71%, S 18%"}, {"frequency_cm-1": 68, "symmetry": "A1 (∥ c)", "relative_intensity": 0, "raman_active": true, "kinetic_energy": "Sr 49%, Hf 24%, S 16%"}, {"frequency_cm-1": 71, "symmetry": "B2 (∥ b)", "relative_intensity": 0, "raman_active": true, "kinetic_energy": "Sr 69%, S 16%"}, {"frequency_cm-1": 72, "symmetry": "B2 (∥ b)", "relative_intensity": 0, "raman_active": true, "kinetic_energy": "Hf 58%, Sr 30%"}, {"frequency_cm-1": 80, "symmetry": "A1 (∥ c)", "relative_intensity": 0, "raman_active": true, "kinetic_energy": "Sr 76%, S 17%"}, {"frequency_cm-1": 91, "symmetry": "A2", "relative_intensity": null, "raman_active": true, "kinetic_energy": "Sr 78%, S 15%"}, {"frequency_cm-1": 100, "symmetry": "B1 (∥ a)", "relative_intensity": 15, "raman_active": true, "kinetic_energy": "Sr 69%, S 23%"}, {"frequency_cm-1": 103, "symmetry": "A1 (∥ c)", "relative_intensity": 13, "raman_active": true, "kinetic_energy": "Sr 52%, S 26%, Hf 16%"}, {"frequency_cm-1": 106, "symmetry": "B1 (∥ a)", "relative_intensity": 26, "raman_active": true, "kinetic_energy": "Sr 49%, S 34%"}, {"frequency_cm-1": 109, "symmetry": "A2", "relative_intensity": null, "raman_active": true, "kinetic_energy": "S 52%, Mg 25%, Sr 19%"}, {"frequency_cm-1": 110, "symmetry": "B2 (∥ b)", "relative_intensity": 4, "raman_active": true, "kinetic_energy": "Sr 40%, Hf 37%, S 17%"}, {"frequency_cm-1": 115, "symmetry": "B2 (∥ b)", "relative_intensity": 0, "raman_active": true, "kinetic_energy": "Sr 87%"}, {"frequency_cm-1": 121, "symmetry": "A1 (∥ c)", "relative_intensity": 0, "raman_active": true, "kinetic_energy": "S 37%, Sr 34%"}, {"frequency_cm-1": 123, "symmetry": "B2 (∥ b)", "relative_intensity": 2, "raman_active": true, "kinetic_energy": "Sr 39%, S 38%, Mg 19%"}, {"frequency_cm-1": 127, "symmetry": "B2 (∥ b)", "relative_intensity": 2, "raman_active": true, "kinetic_energy": "Mg 49%, Sr 26%, S 25%"}, {"frequency_cm-1": 150, "symmetry": "A1 (∥ c)", "relative_intensity": 0, "raman_active": true, "kinetic_energy": "Sr 38%, S 28%, Mg 28%"}, {"frequency_cm-1": 152, "symmetry": "B1 (∥ a)", "relative_intensity": 39, "raman_active": true, "kinetic_energy": "S 78%, Mg 21%"}, {"frequency_cm-1": 161, "symmetry": "A1 (∥ c)", "relative_intensity": 0, "raman_active": true, "kinetic_energy": "Sr 54%, Mg 25%, S 21%"}, {"frequency_cm-1": 162, "symmetry": "A2", "relative_intensity": null, "raman_active": true, "kinetic_energy": "S 80%, Mg 16%", "motion": "stretches Hf–S"}, {"frequency_cm-1": 177, "symmetry": "B2 (∥ b)", "relative_intensity": 0, "raman_active": true, "kinetic_energy": "Sr 38%, S 33%, Mg 21%"}, {"frequency_cm-1": 187, "symmetry": "B1 (∥ a)", "relative_intensity": 2, "raman_active": true, "kinetic_energy": "S 98%"}, {"frequency_cm-1": 189, "symmetry": "A1 (∥ c)", "relative_intensity": 14, "raman_active": true, "kinetic_energy": "S 78%, Sr 16%"}, {"frequency_cm-1": 190, "symmetry": "A2", "relative_intensity": null, "raman_active": true, "kinetic_energy": "S 94%"}, {"frequency_cm-1": 198, "symmetry": "B2 (∥ b)", "relative_intensity": 1, "raman_active": true, "kinetic_energy": "S 86%"}, {"frequency_cm-1": 207, "symmetry": "A1 (∥ c)", "relative_intensity": 9, "raman_active": true, "kinetic_energy": "S 70%, Hf 23%", "motion": "stretches Hf–S"}, {"frequency_cm-1": 210, "symmetry": "A1 (∥ c)", "relative_intensity": 2, "raman_active": true, "kinetic_energy": "S 80%"}, {"frequency_cm-1": 210, "symmetry": "A2", "relative_intensity": null, "raman_active": true, "kinetic_energy": "S 88%"}, {"frequency_cm-1": 212, "symmetry": "B2 (∥ b)", "relative_intensity": 100, "raman_active": true, "kinetic_energy": "S 71%, Hf 16%", "motion": "stretches Hf–S"}, {"frequency_cm-1": 214, "symmetry": "B1 (∥ a)", "relative_intensity": 25, "raman_active": true, "kinetic_energy": "S 82%, Sr 17%"}, {"frequency_cm-1": 220, "symmetry": "A2", "relative_intensity": null, "raman_active": true, "kinetic_energy": "S 95%", "motion": "stretches Hf–S"}, {"frequency_cm-1": 223, "symmetry": "B2 (∥ b)", "relative_intensity": 4, "raman_active": true, "kinetic_energy": "S 86%"}, {"frequency_cm-1": 225, "symmetry": "B1 (∥ a)", "relative_intensity": 0, "raman_active": true, "kinetic_energy": "S 99%", "motion": "stretches Hf–S"}, {"frequency_cm-1": 235, "symmetry": "A1 (∥ c)", "relative_intensity": 11, "raman_active": true, "kinetic_energy": "S 77%", "motion": "stretches Hf–S"}, {"frequency_cm-1": 246, "symmetry": "B2 (∥ b)", "relative_intensity": 5, "raman_active": true, "kinetic_energy": "S 91%"}, {"frequency_cm-1": 250, "symmetry": "B2 (∥ b)", "relative_intensity": 2, "raman_active": true, "kinetic_energy": "S 93%"}, {"frequency_cm-1": 260, "symmetry": "A1 (∥ c)", "relative_intensity": 3, "raman_active": true, "kinetic_energy": "S 91%"}, {"frequency_cm-1": 271, "symmetry": "A1 (∥ c)", "relative_intensity": 0, "raman_active": true, "kinetic_energy": "S 96%"}, {"frequency_cm-1": 279, "symmetry": "B2 (∥ b)", "relative_intensity": 3, "raman_active": true, "kinetic_energy": "S 98%"}, {"frequency_cm-1": 288, "symmetry": "A1 (∥ c)", "relative_intensity": 0, "raman_active": true, "kinetic_energy": "S 96%"}, {"frequency_cm-1": 294, "symmetry": "B2 (∥ b)", "relative_intensity": 3, "raman_active": true, "kinetic_energy": "S 76%"}, {"frequency_cm-1": 299, "symmetry": "B2 (∥ b)", "relative_intensity": 0, "raman_active": true, "kinetic_energy": "S 89%", "motion": "stretches Hf–S"}, {"frequency_cm-1": 299, "symmetry": "A1 (∥ c)", "relative_intensity": 0, "raman_active": true, "kinetic_energy": "S 89%", "motion": "stretches Hf–S"}, {"frequency_cm-1": 333, "symmetry": "B2 (∥ b)", "relative_intensity": 0, "raman_active": true, "kinetic_energy": "S 96%", "motion": "stretches Hf–S"}, {"frequency_cm-1": 335, "symmetry": "A1 (∥ c)", "relative_intensity": 0, "raman_active": true, "kinetic_energy": "S 96%", "motion": "stretches Hf–S"}, {"frequency_cm-1": 367, "symmetry": "A2", "relative_intensity": null, "raman_active": true, "kinetic_energy": "Mg 53%, S 47%", "motion": "stretches Mg–S"}, {"frequency_cm-1": 368, "symmetry": "B1 (∥ a)", "relative_intensity": 15, "raman_active": true, "kinetic_energy": "Mg 53%, S 47%", "motion": "stretches Mg–S"}, {"frequency_cm-1": 407, "symmetry": "A1 (∥ c)", "relative_intensity": 21, "raman_active": true, "kinetic_energy": "Mg 71%, S 28%", "motion": "stretches Mg–S"}, {"frequency_cm-1": 433, "symmetry": "B2 (∥ b)", "relative_intensity": 3, "raman_active": true, "kinetic_energy": "Mg 66%, S 34%", "motion": "stretches Mg–S"}]}, "structure": {"cell": {"a": 3.923, "b": 16.845, "c": 12.875}, "sites": [["Sr", "4a", 0, 0.0937, 0], ["Sr", "4a", 0, 0.1306, 0.361], ["Mg", "4a", 0, 0.4461, 0.2183], ["Hf", "4a", 0, 0.2198, 0.6417], ["S", "4a", 0, 0.0684, 0.6105], ["S", "4a", 0, 0.2722, 0.0058], ["S", "4a", 0, 0.2992, 0.271], ["S", "4a", 0, 0.3656, 0.6694], ["S", "4a", 0, 0.4988, 0.8873]], "relaxed_in": "r²SCAN", "starting_structure": "a calculated one from the Alexandria database"}, "ground_state": {"method": "r²SCAN", "program": "dft", "energy_above_hull_meV_per_atom": 41, "magnetic_order": "none"}, "notes_on_the_results": {"notes": ["The Born charges, as means over directions and each element's atoms, are 2.57 for Sr, 1.95 for Mg, 4.94 for Hf and −2.40 for S. A line's dipole needn't follow from the mean Born charges, since their principal values run from 2.26 to 3.31 for Sr, from 1.55 to 2.56 for Mg, from 2.88 to 6.85 for Hf and from −3.81 to −1.50 for S."]}, "run_times": {"this_property": ["r²SCAN DFPT Γ-point phonons, permittivity and Born charges with their ground state (18 atoms, 81 k-points, further k-points of its own for the field's response): 2.6 min on 16 vCPUs (AMD EPYC)."]}}